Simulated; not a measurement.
{"formula": "ScIrSn", "space_group": "P-62m", "property": "Mössbauer parameters", "of": {"nucleus": "193Ir"}, "method": {"name": "r²SCAN", "program": "dft", "known_error": "These runs use's own PAW data, which differ from the ground state's."}, "notes": ["Spin–orbit coupling is left out, which can move the gradients at and beside Ir and Sn. In our tests it moved some heavy elements' by next to nothing, and Bi's in Bi₂Se₃ by over half."], "structure": {"cell": {"a": 7.518, "c": 3.46}, "sites": [["Sc", "3f", 0.3944, 0, 0], ["Ir", "1a", 0, 0, 0], ["Ir", "2d", "1/3", "2/3", 0.5], ["Sn", "3g", 0.7244, 0, 0.5]], "relaxed_in": "r²SCAN", "starting_structure": "a calculated one, made by putting other elements into a structure from the Materials Project or the Crystallography Open Database and relaxing it with the learned potential PET-OMat"}, "values": {"sites": {"Ir1": {"isomer_shift_mm_per_s": 0.03, "quadrupole_splitting_mm_per_s": 4.08, "Vzz_1e21_V_per_m2": 26.4, "asymmetry": 0, "Vzz_axis": "along c"}, "Ir2": {"isomer_shift_mm_per_s": 0.51, "quadrupole_splitting_mm_per_s": 6.14, "Vzz_1e21_V_per_m2": 39.8, "asymmetry": 0, "Vzz_axis": "along c"}}, "mean_isomer_shift_mm_per_s": 0.35}, "ground_state": {"method": "r²SCAN", "program": "dft", "energy_above_hull_meV_per_atom": 0, "magnetic_order": "none", "kind_of_order_is_decided_in_this_method": false}, "notes_on_the_results": {"notes": ["The parameters are for atoms at rest. Velocities are for the γ ray of 73 keV. The splitting has the sign of eQVzz, for the ground level's tabulated quadrupole moment Q of +751 mb (Stone, IAEA, INDC(NDS)-0833, 2021). A site's number counts its element's sites in the structure's order.", "By Löwdin's projections in the DFT code, Ir1's d orbitals hold 8.23 electrons, and dxy + dx²−y² − (dxz + dyz)/2 − dz² is +0.04, with z along the axis of Vzz; Ir2's d orbitals hold 8.19 electrons, and dxy + dx²−y² − (dxz + dyz)/2 − dz² is +0.05, with z along the axis of Vzz. These counts move charge from anions to cations, so they compare only between sites with like neighbours, and to about 0.03 electron. A positive imbalance makes Vzz more positive, but uneven p orbitals, which aren't counted, often outweigh it.", "The isomer shift is against Ir metal, from the density at the nucleus by a straight line that is fitted to the measured shifts of 7 sites. So few sites make the known error itself unsure, and five of them are complex ions, which we calculated in salts of our own choice."]}, "run_times": {"this_property": ["r²SCAN single point with electric field gradients (9 atoms, 2,904 k-points): 3.9 min on 4 vCPUs (Intel Xeon).", "r²SCAN single point with electric field gradients on a coarser k-mesh as a check (9 atoms, 1,458 k-points): 77 s on 4 vCPUs (Intel Xeon).", "r²SCAN single point (9 atoms, 686 k-points): 32 s on 4 vCPUs (AMD EPYC).", "Together these used 23 vCPU-minutes."]}}